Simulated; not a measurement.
{"formula": "Ca2(O2)F5", "space_group": "Cmmm", "property": "band gap", "method": {"name": "HSE06, without phonons or spin–orbit coupling", "program": "dft", "known_error": "We have no test on such magnets, and in our tests on 44 magnetic insulators of 3d metals HSE06 missed the measured gap by 0.7 eV on average."}, "notes": ["The least direct gap is taken within one spin.", "Coordinates of k are in the reciprocal axes of the conventional cell.", "The remaining notes are on the crystal's structure and ground state.", "r²SCAN can choose the wrong magnetic order, or give one to a crystal that really has none."], "caution": "The crystal's structure or ground state is in some doubt; see the notes after the results.", "structure": {"cell": {"a": 4.265, "b": 14.486, "c": 4.505}, "sites": [["Ca", "4i", 0, 0.1493, 0], ["O", "4j", 0, 0.4604, 0.5], ["F", "2a", 0, 0, 0], ["F", "4i", 0, 0.3107, 0], ["F", "4j", 0, 0.1232, 0.5]], "relaxed_in": "r²SCAN", "starting_structure": "a calculated one from the Alexandria database"}, "values": {"band_gap_eV": 1.27, "gap_type": "indirect, but nearly direct", "valence_top_at": "zone-boundary point k = (0, 1, 0.5)", "conduction_bottom_at": "zone-boundary point k = (0.5, 0.5, 0)", "least_direct_gap_eV": 1.28, "least_direct_gap_at": "zone-boundary point k = (0.5, 0.5, 0.5)", "sizes_of_the_largest_moments_within_atomic_spheres_μB": {"O": 0.3}}, "ground_state": {"method": "r²SCAN", "program": "dft", "energy_above_hull_meV_per_atom": 118, "band_gap_eV": 0.18, "magnetic_order": "ferromagnetic", "kind_of_order_is_decided_in_this_method": false}, "notes_on_the_results": {"notes": ["Both edges belong to the majority spin.", "The remaining notes are on the crystal's structure and ground state.", "The magnetic order is undecided, since the lowest states are too close to rank with confidence."]}, "run_times": {"this_property": ["HSE06 single point with band energies, 2 runs (9 atoms, 75 k-points, bands at 7 k-points, spin-polarised): 1.8 to 1.9 min each on 16 vCPUs (AMD EPYC)."]}}